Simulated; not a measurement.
{"material": "amorphous Ba₀.₆In₀.₄O₁.₂ on 4H-SiC", "family": "amorphous insulators on GaN and silicon carbide", "design": {"channel": "4H-SiC", "host": "Ba", "guest": "In", "share": 0.4, "nitrogen": 0}, "what": "one periodic stack of amorphous Ba₀.₆In₀.₄O₁.₂ and 4H-SiC(0001), with two interfaces", "formula": "Ba24In16C120H24O60Si120", "method": "Quenched from the melt with the learned potential PET-MAD, and partly relaxed in r²SCAN with the channel's inner planes held. The barriers use this stack's line-up, HSE06 edges for the channel, and dielectric-dependent PBE0 edges for the vibrating glass. The channel is two mirrored halves, whose backs are capped with hydrogen and face each other across a gap.", "check_against_measurements": {"summary": "Barriers for holes were compared with 18 photoemission values from three groups, mostly of simple oxides on GaN. A change of insulator within one group's values was 0.63 eV off, against 1.03 eV for predicting no change, but among the metal oxides alone it was hardly better than predicting no change. Barriers for electrons failed the same check (1.6 eV off, no better than no change), and oxynitrides, the interface's own dipole and the other properties are unchecked.", "properties": {"barrier for holes": {"bar": "missed, with an error in a change of 0.63 eV, where 0.5 was allowed and predicting no change gives 1.03", "least_change_taken_as_resolved": "0.65 eV"}}, "failed": {"barrier for electrons": "an error in a change of 1.63 eV, against a bar of 0.50 and 1.60 for predicting no change"}}, "known_limit": "Against 12 measured cases on GaN and SiC, ten of this method's conduction edges were within about 0.8 eV, as often high as low. MgO's was about 3 eV too low, and that of an oxide of Al and Ti 1.5 eV too high. So a change in the barrier for electrons between insulators was no better than predicting none.", "caveats": ["By our own rule, a cell is partly crystallised if its cations' strongest Bragg peak is over half a perfect crystal's. Glassy ones have 0.15 to 0.4 of it, and some lie between.", "The hybrid's gaps of these glasses can miss those of real films by about 2 eV either way. Silica's is 9.9 eV against a measured 8.9 (Afanas'ev and Stesmans, 2000), and MgO's barriers on GaN are 2.3 eV for holes and 0.1 for electrons, against a measured 1.2 and 2.8 (Supardan and colleagues, 2019)."], "quench_ps": 14.1, "partly_crystallised": false, "strongest_bragg_peak_of_the_cations": 0.364, "barriers_ev": {"electrons": -1.116, "holes": 1.688}, "r2scan_gap_at_one_k_point_ev": 0.087, "largest_force_left_ev_angstrom": 0.092, "structure_from_learned_potential": {"lattice_angstrom": [[9.228, 5.328, 0.0], [-9.228, 5.328, 0.0], [0.0, 0.0, 48.083]], "sites_fractional": [["Si", 0.0007, 0.5001, 0.571], ["Si", 0.1674, 0.8362, 0.5698], ["Si", 1.0, 1.0, 0.5705], ["Si", 0.1663, 0.3336, 0.5713], ["Si", 0.3357, 0.6713, 0.5715], ["Si", 0.3336, 0.1711, 0.5717], ["Si", 0.5019, 0.5043, 0.5729], ["Si", 0.6655, 0.8413, 0.5707], ["Si", 0.4986, 0.0097, 0.5702], ["Si", 0.668, 0.3375, 0.5706], ["Si", 0.837, 0.6681, 0.5708], ["Si", 0.8321, 0.1694, 0.5694], ["C", 0.1663, 0.6671, 0.5573], ["C", 0.3309, 0.0039, 0.5563], ["C", 0.166, 0.168, 0.5571], ["C", 0.334, 0.5017, 0.558], ["C", 0.499, 0.839, 0.5568], ["C", 0.5013, 0.3373, 0.5576], ["C", 0.6686, 0.6713, 0.5581], ["C", 0.8348, 0.0037, 0.5567], ["C", 0.6684, 0.1717, 0.5562], ["C", 0.8356, 0.5018, 0.5568], ["C", 0.9999, 0.8349, 0.5565], ["C", 0.0009, 0.3354, 0.5569], ["Si", 0.1665, 0.6664, 0.5183], ["Si", 0.3327, 0.0008, 0.5179], ["Si", 0.1666, 0.1669, 0.5183], ["Si", 0.3336, 0.5001, 0.5187], ["Si", 0.4995, 0.8341, 0.5181], ["Si", 0.5, 0.3341, 0.5185], ["Si", 0.6667, 0.6671, 0.5187], ["Si", 0.8336, 0.0005, 0.5179], ["Si", 0.6669, 0.1676, 0.5177], ["Si", 0.8338, 0.5002, 0.518], ["Si", 0.9998, 0.8337, 0.5179], ["Si", 0.0003, 0.3339, 0.518], ["C", 0.1667, 0.5, 0.5046], ["C", 0.3333, 0.8333, 0.5046], ["C", 0.1667, 1.0, 0.5046], ["C", 0.3333, 0.3333, 0.5046], ["C", 0.5, 0.6667, 0.5046], ["C", 0.5, 0.1667, 0.5046], ["C", 0.6667, 0.5, 0.5046], ["C", 0.8333, 0.8333, 0.5046], ["C", 0.6667, 1.0, 0.5046], ["C", 0.8333, 0.3333, 0.5046], ["C", 0.0, 0.6667, 0.5046], ["C", 0.0, 0.1667, 0.5046], ["Si", 0.1667, 0.5, 0.4652], ["Si", 0.3333, 0.8333, 0.4652], ["Si", 0.1667, 1.0, 0.4652], ["Si", 0.3333, 0.3333, 0.4652], ["Si", 0.5, 0.6667, 0.4652], ["Si", 0.5, 0.1667, 0.4652], ["Si", 0.6667, 0.5, 0.4652], ["Si", 0.8333, 0.8333, 0.4652], ["Si", 0.6667, 1.0, 0.4652], ["Si", 0.8333, 0.3333, 0.4652], ["Si", 0.0, 0.6667, 0.4652], ["Si", 0.0, 0.1667, 0.4652], ["C", 0.1667, 0.6667, 0.4521], ["C", 0.3333, 0.0, 0.4521], ["C", 0.1667, 0.1667, 0.4521], ["C", 0.3333, 0.5, 0.4521], ["C", 0.5, 0.8333, 0.4521], ["C", 0.5, 0.3333, 0.4521], ["C", 0.6667, 0.6667, 0.4521], ["C", 0.8333, 0.0, 0.4521], ["C", 0.6667, 0.1667, 0.4521], ["C", 0.8333, 0.5, 0.4521], ["C", 0.0, 0.8333, 0.4521], ["C", 0.0, 0.3333, 0.4521], ["Si", 0.1667, 0.6667, 0.4128], ["Si", 0.3333, 0.0, 0.4128], ["Si", 0.1667, 0.1667, 0.4128], ["Si", 0.3333, 0.5, 0.4128], ["Si", 0.5, 0.8333, 0.4128], ["Si", 0.5, 0.3333, 0.4128], ["Si", 0.6667, 0.6667, 0.4128], ["Si", 0.8333, 0.0, 0.4128], ["Si", 0.6667, 0.1667, 0.4128], ["Si", 0.8333, 0.5, 0.4128], ["Si", 0.0, 0.8333, 0.4128], ["Si", 0.0, 0.3333, 0.4128], ["C", 1.0, 0.5, 0.3999], ["C", 0.1667, 0.8333, 0.3999], ["C", 0.0, 0.0, 0.3999], ["C", 0.1667, 0.3333, 0.3999], ["C", 0.3333, 0.6667, 0.3999], ["C", 0.3333, 0.1667, 0.3999], ["C", 0.5, 0.5, 0.3999], ["C", 0.6667, 0.8333, 0.3999], ["C", 0.5, 1.0, 0.3999], ["C", 0.6667, 0.3333, 0.3999], ["C", 0.8333, 0.6667, 0.3999], ["C", 0.8333, 0.1667, 0.3999], ["Si", 1.0, 0.5, 0.3605], ["Si", 0.1667, 0.8333, 0.3605], ["Si", 0.0, 0.0, 0.3605], ["Si", 0.1667, 0.3333, 0.3605], ["Si", 0.3333, 0.6667, 0.3605], ["Si", 0.3333, 0.1667, 0.3605], ["Si", 0.5, 0.5, 0.3605], ["Si", 0.6667, 0.8333, 0.3605], ["Si", 0.5, 1.0, 0.3605], ["Si", 0.6667, 0.3333, 0.3605], ["Si", 0.8333, 0.6667, 0.3605], ["Si", 0.8333, 0.1667, 0.3605], ["C", 0.1667, 0.6667, 0.3474], ["C", 0.3333, 0.0, 0.3474], ["C", 0.1667, 0.1667, 0.3474], ["C", 0.3333, 0.5, 0.3474], ["C", 0.5, 0.8333, 0.3474], ["C", 0.5, 0.3333, 0.3474], ["C", 0.6667, 0.6667, 0.3474], ["C", 0.8333, 0.0, 0.3474], ["C", 0.6667, 0.1667, 0.3474], ["C", 0.8333, 0.5, 0.3474], ["C", 0.0, 0.8333, 0.3474], ["C", 0.0, 0.3333, 0.3474], ["H", 0.1667, 0.6667, 0.3251], ["H", 0.3333, 0.0, 0.3251], ["H", 0.1667, 0.1667, 0.3251], ["H", 0.3333, 0.5, 0.3251], ["H", 0.5, 0.8333, 0.3251], ["H", 0.5, 0.3333, 0.3251], ["H", 0.6667, 0.6667, 0.3251], ["H", 0.8333, 0.0, 0.3251], ["H", 0.6667, 0.1667, 0.3251], ["H", 0.8333, 0.5, 0.3251], ["H", 0.0, 0.8333, 0.3251], ["H", 0.0, 0.3333, 0.3251], ["Si", 0.9984, 0.5054, 0.999], ["Si", 0.1633, 0.8343, 0.9986], ["Si", 0.9996, 0.0016, 0.0019], ["Si", 0.1701, 0.3358, 0.0005], ["Si", 0.3344, 0.6707, 0.9973], ["Si", 0.3311, 0.1641, 0.9985], ["Si", 0.4987, 0.5004, 0.9987], ["Si", 0.6707, 0.8445, 0.9996], ["Si", 0.5011, 0.0026, 0.9984], ["Si", 0.6662, 0.3339, 0.9977], ["Si", 0.83, 0.6706, 0.9991], ["Si", 0.8429, 0.1732, 0.9989], ["C", 0.1672, 0.6694, 0.0125], ["C", 0.333, 0.0003, 0.0128], ["C", 0.1687, 0.1684, 0.0142], ["C", 0.3346, 0.5042, 0.0129], ["C", 0.4995, 0.8361, 0.0127], ["C", 0.4992, 0.3322, 0.0122], ["C", 0.6648, 0.6709, 0.0128], ["C", 0.8369, 0.006, 0.0143], ["C", 0.6704, 0.1695, 0.012], ["C", 0.8302, 0.502, 0.0127], ["C", 0.9979, 0.8341, 0.0136], ["C", 0.004, 0.3402, 0.0133], ["Si", 0.1672, 0.6672, 0.0514], ["Si", 0.3335, 1.0, 0.0515], ["Si", 0.1671, 0.1667, 0.0525], ["Si", 0.3337, 0.5013, 0.0516], ["Si", 0.4993, 0.8334, 0.0515], ["Si", 0.4999, 0.3328, 0.0513], ["Si", 0.6661, 0.6673, 0.0516], ["Si", 0.834, 0.0011, 0.0525], ["Si", 0.6673, 0.1672, 0.0512], ["Si", 0.8324, 0.5, 0.0515], ["Si", 0.9996, 0.8333, 0.0522], ["Si", 0.0006, 0.3348, 0.0519], ["C", 0.1667, 0.5, 0.0653], ["C", 0.3333, 0.8333, 0.0653], ["C", 0.1667, 1.0, 0.0653], ["C", 0.3333, 0.3333, 0.0653], ["C", 0.5, 0.6667, 0.0653], ["C", 0.5, 0.1667, 0.0653], ["C", 0.6667, 0.5, 0.0653], ["C", 0.8333, 0.8333, 0.0653], ["C", 0.6667, 1.0, 0.0653], ["C", 0.8333, 0.3333, 0.0653], ["C", 0.0, 0.6667, 0.0653], ["C", 0.0, 0.1667, 0.0653], ["Si", 0.1667, 0.5, 0.1047], ["Si", 0.3333, 0.8333, 0.1047], ["Si", 0.1667, 1.0, 0.1047], ["Si", 0.3333, 0.3333, 0.1047], ["Si", 0.5, 0.6667, 0.1047], ["Si", 0.5, 0.1667, 0.1047], ["Si", 0.6667, 0.5, 0.1047], ["Si", 0.8333, 0.8333, 0.1047], ["Si", 0.6667, 1.0, 0.1047], ["Si", 0.8333, 0.3333, 0.1047], ["Si", 0.0, 0.6667, 0.1047], ["Si", 0.0, 0.1667, 0.1047], ["C", 0.1667, 0.6667, 0.1178], ["C", 0.3333, 0.0, 0.1178], ["C", 0.1667, 0.1667, 0.1178], ["C", 0.3333, 0.5, 0.1178], ["C", 0.5, 0.8333, 0.1178], ["C", 0.5, 0.3333, 0.1178], ["C", 0.6667, 0.6667, 0.1178], ["C", 0.8333, 0.0, 0.1178], ["C", 0.6667, 0.1667, 0.1178], ["C", 0.8333, 0.5, 0.1178], ["C", 0.0, 0.8333, 0.1178], ["C", 0.0, 0.3333, 0.1178], ["Si", 0.1667, 0.6667, 0.1571], ["Si", 0.3333, 0.0, 0.1571], ["Si", 0.1667, 0.1667, 0.1571], ["Si", 0.3333, 0.5, 0.1571], ["Si", 0.5, 0.8333, 0.1571], ["Si", 0.5, 0.3333, 0.1571], ["Si", 0.6667, 0.6667, 0.1571], ["Si", 0.8333, 0.0, 0.1571], ["Si", 0.6667, 0.1667, 0.1571], ["Si", 0.8333, 0.5, 0.1571], ["Si", 0.0, 0.8333, 0.1571], ["Si", 0.0, 0.3333, 0.1571], ["C", 1.0, 0.5, 0.1701], ["C", 0.1667, 0.8333, 0.1701], ["C", 0.0, 0.0, 0.1701], ["C", 0.1667, 0.3333, 0.1701], ["C", 0.3333, 0.6667, 0.1701], ["C", 0.3333, 0.1667, 0.1701], ["C", 0.5, 0.5, 0.1701], ["C", 0.6667, 0.8333, 0.1701], ["C", 0.5, 1.0, 0.1701], ["C", 0.6667, 0.3333, 0.1701], ["C", 0.8333, 0.6667, 0.1701], ["C", 0.8333, 0.1667, 0.1701], ["Si", 1.0, 0.5, 0.2095], ["Si", 0.1667, 0.8333, 0.2095], ["Si", 0.0, 0.0, 0.2095], ["Si", 0.1667, 0.3333, 0.2095], ["Si", 0.3333, 0.6667, 0.2095], ["Si", 0.3333, 0.1667, 0.2095], ["Si", 0.5, 0.5, 0.2095], ["Si", 0.6667, 0.8333, 0.2095], ["Si", 0.5, 1.0, 0.2095], ["Si", 0.6667, 0.3333, 0.2095], ["Si", 0.8333, 0.6667, 0.2095], ["Si", 0.8333, 0.1667, 0.2095], ["C", 0.1667, 0.6667, 0.2226], ["C", 0.3333, 0.0, 0.2226], ["C", 0.1667, 0.1667, 0.2226], ["C", 0.3333, 0.5, 0.2226], ["C", 0.5, 0.8333, 0.2226], ["C", 0.5, 0.3333, 0.2226], ["C", 0.6667, 0.6667, 0.2226], ["C", 0.8333, 0.0, 0.2226], ["C", 0.6667, 0.1667, 0.2226], ["C", 0.8333, 0.5, 0.2226], ["C", 0.0, 0.8333, 0.2226], ["C", 0.0, 0.3333, 0.2226], ["H", 0.1667, 0.6667, 0.2448], ["H", 0.3333, 0.0, 0.2448], ["H", 0.1667, 0.1667, 0.2448], ["H", 0.3333, 0.5, 0.2448], ["H", 0.5, 0.8333, 0.2448], ["H", 0.5, 0.3333, 0.2448], ["H", 0.6667, 0.6667, 0.2448], ["H", 0.8333, 0.0, 0.2448], ["H", 0.6667, 0.1667, 0.2448], ["H", 0.8333, 0.5, 0.2448], ["H", 0.0, 0.8333, 0.2448], ["H", 0.0, 0.3333, 0.2448], ["In", 0.0212, 0.6701, 0.6311], ["O", 0.4706, 0.5876, 0.7466], ["Ba", 0.0129, 0.95, 0.7243], ["O", 0.126, 0.1618, 0.9117], ["O", 0.1482, 0.4201, 0.7763], ["O", 0.0689, 0.8278, 0.8086], ["Ba", 0.9339, 0.4124, 0.7119], ["O", 0.334, 0.6716, 0.9637], ["O", 0.6758, 0.3477, 0.6042], ["O", 0.4464, 0.5057, 0.6732], ["Ba", 0.2377, 0.5155, 0.6444], ["In", 0.9704, 0.5235, 0.8771], ["O", 0.9925, 0.1972, 0.7236], ["O", 0.8717, 0.1839, 0.9661], ["Ba", 0.1763, 0.2914, 0.8661], ["Ba", 0.2618, 0.8203, 0.7046], ["O", 0.8502, 0.6641, 0.6043], ["O", 0.9983, 0.3823, 0.8519], ["O", 0.5243, 0.2961, 0.7646], ["In", 0.9834, 0.1492, 0.6289], ["O", 0.3224, 0.7877, 0.7675], ["Ba", 0.1436, 0.463, 0.9319], ["O", 0.6659, 0.3329, 0.9635], ["Ba", 0.7103, 0.7253, 0.6362], ["O", 0.9886, 0.5106, 0.9656], ["O", 0.4978, 0.0409, 0.6024], ["Ba", 0.1974, 0.0022, 0.6414], ["O", 0.3656, 0.527, 0.8897], ["In", 0.5223, 0.6598, 0.7036], ["O", 0.9003, 0.6404, 0.8545], ["Ba", 0.7753, 0.1185, 0.8469], ["O", 0.2133, 0.7531, 0.6556], ["O", 0.5707, 0.4166, 0.8392], ["O", 0.9611, 0.7979, 0.6602], ["O", 0.8817, 0.4055, 0.9119], ["O", 0.8598, 0.93, 0.7667], ["O", 0.7502, 0.7634, 0.7039], ["In", 0.6887, 0.2442, 0.7807], ["In", 0.3757, 0.7103, 0.8699], ["O", 0.8255, 0.6782, 0.9658], ["Ba", 0.5739, 0.848, 0.789], ["O", 0.8884, 0.4976, 0.6597], ["O", 0.3399, 0.6773, 0.6047], ["O", 0.4204, 0.1124, 0.8867], ["O", 0.3309, 0.1805, 0.6049], ["O", 0.1833, 0.7061, 0.8832], ["Ba", 0.5108, 0.337, 0.6427], ["O", 0.7113, 0.6871, 0.8068], ["O", 0.817, 0.1513, 0.793], ["O", 0.2128, 0.5418, 0.7103], ["O", 0.8302, 0.1725, 0.6036], ["In", 0.2753, 0.5949, 0.7506], ["In", 0.8066, 0.3149, 0.6315], ["Ba", 0.3103, 0.8914, 0.9293], ["In", 0.7705, 0.5378, 0.8208], ["O", 0.5021, 0.0092, 0.9651], ["O", 0.3111, 0.151, 0.965], ["Ba", 0.3757, 0.3885, 0.7963], ["In", 0.9153, 0.8896, 0.8054], ["In", 0.0792, 0.0964, 0.9523], ["Ba", 0.1179, 0.5987, 0.8104], ["In", 0.8196, 0.5192, 0.9406], ["Ba", 0.7454, 0.0469, 0.6977], ["In", 0.4727, 0.1969, 0.8478], ["In", 0.9898, 0.1845, 0.7676], ["O", 0.9062, 0.9729, 0.8436], ["O", 0.2749, 0.1578, 0.8315], ["O", 0.6653, 0.861, 0.6037], ["O", 0.9795, 0.6827, 0.7231], ["Ba", 0.4436, 0.3182, 0.9247], ["O", 0.1475, 0.8344, 0.9658], ["O", 0.3895, 0.6802, 0.8278], ["O", 0.5009, 0.8349, 0.6956], ["O", 0.6722, 0.4463, 0.7074], ["O", 0.1544, 0.3257, 0.605], ["O", 0.3386, 0.1175, 0.7043], ["Ba", 0.2709, 0.3219, 0.7179], ["O", 0.4941, 0.493, 0.9657], ["O", 0.9967, 0.491, 0.6056], ["O", 0.175, 0.3211, 0.9673], ["Ba", 0.4923, 0.8955, 0.638], ["O", 0.7009, 0.5561, 0.9101], ["In", 0.8424, 0.6336, 0.6883], ["Ba", 0.7346, 0.6032, 0.7535], ["Ba", 0.2959, 0.0171, 0.7843], ["O", 0.679, 0.1801, 0.6631], ["O", 0.8374, 0.4647, 0.7885], ["Ba", 0.5805, 0.699, 0.9333], ["O", 0.1646, 0.8359, 0.6032], ["O", 0.5095, 0.5109, 0.6064], ["O", 0.5734, 0.8705, 0.886], ["O", 0.1731, 0.1569, 0.7661], ["O", 0.9964, 0.9928, 0.6045], ["O", 0.689, 0.184, 0.738], ["Ba", 0.6618, 0.6717, 0.8669], ["Ba", 0.7022, 0.1246, 0.9301], ["O", 0.6889, 0.8795, 0.9673], ["In", 0.5413, 0.2381, 0.7217], ["Ba", 0.1137, 0.9206, 0.8624], ["O", 0.5565, 0.1198, 0.8161]]}, "structure_after_r2scan": {"lattice_angstrom": [[9.228, 5.328, 0.0], [-9.228, 5.328, 0.0], [0.0, 0.0, 48.083]], "sites_fractional": [["Si", 0.0011, 0.4964, 0.5709], ["Si", 0.1675, 0.8323, 0.5704], ["Si", 0.0003, 0.9967, 0.5709], ["Si", 0.1676, 0.3319, 0.5712], ["Si", 0.336, 0.6688, 0.5714], ["Si", 0.3326, 0.1669, 0.572], ["Si", 0.5024, 0.5023, 0.5731], ["Si", 0.6666, 0.8393, 0.5711], ["Si", 0.5019, 0.0095, 0.5706], ["Si", 0.67, 0.3354, 0.5705], ["Si", 0.8375, 0.6657, 0.5709], ["Si", 0.8351, 0.1661, 0.5694], ["C", 0.1654, 0.6633, 0.5571], ["C", 0.3299, 0.9991, 0.5566], ["C", 0.1647, 0.1638, 0.557], ["C", 0.3336, 0.4982, 0.5578], ["C", 0.4979, 0.8358, 0.557], ["C", 0.4995, 0.3326, 0.558], ["C", 0.6671, 0.6676, 0.5583], ["C", 0.834, 0.9992, 0.5567], ["C", 0.6693, 0.1688, 0.5563], ["C", 0.8347, 0.4988, 0.5567], ["C", 0.9996, 0.8312, 0.5566], ["C", 0.0006, 0.3314, 0.5566], ["Si", 0.1669, 0.6664, 0.5181], ["Si", 0.3332, 0.0005, 0.5179], ["Si", 0.167, 0.1667, 0.5181], ["Si", 0.3341, 0.5002, 0.5184], ["Si", 0.5001, 0.8345, 0.5181], ["Si", 0.5002, 0.3339, 0.5185], ["Si", 0.6672, 0.6672, 0.5186], ["Si", 0.8341, 0.0002, 0.5178], ["Si", 0.6677, 0.1676, 0.5176], ["Si", 0.8342, 0.5003, 0.5179], ["Si", 0.0005, 0.8336, 0.5178], ["Si", 0.0008, 0.3338, 0.5177], ["C", 0.1667, 0.5, 0.5046], ["C", 0.3333, 0.8333, 0.5046], ["C", 0.1667, 1.0, 0.5046], ["C", 0.3333, 0.3333, 0.5046], ["C", 0.5, 0.6667, 0.5046], ["C", 0.5, 0.1667, 0.5046], ["C", 0.6667, 0.5, 0.5046], ["C", 0.8333, 0.8333, 0.5046], ["C", 0.6667, 1.0, 0.5046], ["C", 0.8333, 0.3333, 0.5046], ["C", 0.0, 0.6667, 0.5046], ["C", 0.0, 0.1667, 0.5046], ["Si", 0.1667, 0.5, 0.4652], ["Si", 0.3333, 0.8333, 0.4652], ["Si", 0.1667, 1.0, 0.4652], ["Si", 0.3333, 0.3333, 0.4652], ["Si", 0.5, 0.6667, 0.4652], ["Si", 0.5, 0.1667, 0.4652], ["Si", 0.6667, 0.5, 0.4652], ["Si", 0.8333, 0.8333, 0.4652], ["Si", 0.6667, 1.0, 0.4652], ["Si", 0.8333, 0.3333, 0.4652], ["Si", 0.0, 0.6667, 0.4652], ["Si", 0.0, 0.1667, 0.4652], ["C", 0.1667, 0.6667, 0.4521], ["C", 0.3333, 0.0, 0.4521], ["C", 0.1667, 0.1667, 0.4521], ["C", 0.3333, 0.5, 0.4521], ["C", 0.5, 0.8333, 0.4521], ["C", 0.5, 0.3333, 0.4521], ["C", 0.6667, 0.6667, 0.4521], ["C", 0.8333, 0.0, 0.4521], ["C", 0.6667, 0.1667, 0.4521], ["C", 0.8333, 0.5, 0.4521], ["C", 0.0, 0.8333, 0.4521], ["C", 0.0, 0.3333, 0.4521], ["Si", 0.1667, 0.6667, 0.4128], ["Si", 0.3333, 0.0, 0.4128], ["Si", 0.1667, 0.1667, 0.4128], ["Si", 0.3333, 0.5, 0.4128], ["Si", 0.5, 0.8333, 0.4128], ["Si", 0.5, 0.3333, 0.4128], ["Si", 0.6667, 0.6667, 0.4128], ["Si", 0.8333, 0.0, 0.4128], ["Si", 0.6667, 0.1667, 0.4128], ["Si", 0.8333, 0.5, 0.4128], ["Si", 0.0, 0.8333, 0.4128], ["Si", 0.0, 0.3333, 0.4128], ["C", 1.0, 0.5, 0.3999], ["C", 0.1667, 0.8333, 0.3999], ["C", 0.0, 0.0, 0.3999], ["C", 0.1667, 0.3333, 0.3999], ["C", 0.3333, 0.6667, 0.3999], ["C", 0.3333, 0.1667, 0.3999], ["C", 0.5, 0.5, 0.3999], ["C", 0.6667, 0.8333, 0.3999], ["C", 0.5, 1.0, 0.3999], ["C", 0.6667, 0.3333, 0.3999], ["C", 0.8333, 0.6667, 0.3999], ["C", 0.8333, 0.1667, 0.3999], ["Si", 1.0, 0.5, 0.3605], ["Si", 0.1667, 0.8333, 0.3605], ["Si", 0.0, 0.0, 0.3605], ["Si", 0.1667, 0.3333, 0.3605], ["Si", 0.3333, 0.6667, 0.3605], ["Si", 0.3333, 0.1667, 0.3605], ["Si", 0.5, 0.5, 0.3605], ["Si", 0.6667, 0.8333, 0.3605], ["Si", 0.5, 1.0, 0.3605], ["Si", 0.6667, 0.3333, 0.3605], ["Si", 0.8333, 0.6667, 0.3605], ["Si", 0.8333, 0.1667, 0.3605], ["C", 0.1667, 0.6667, 0.3474], ["C", 0.3333, 0.0, 0.3474], ["C", 0.1667, 0.1667, 0.3474], ["C", 0.3333, 0.5, 0.3474], ["C", 0.5, 0.8333, 0.3474], ["C", 0.5, 0.3333, 0.3474], ["C", 0.6667, 0.6667, 0.3474], ["C", 0.8333, 0.0, 0.3474], ["C", 0.6667, 0.1667, 0.3474], ["C", 0.8333, 0.5, 0.3474], ["C", 0.0, 0.8333, 0.3474], ["C", 0.0, 0.3333, 0.3474], ["H", 0.1667, 0.6667, 0.3251], ["H", 0.3333, 0.0, 0.3251], ["H", 0.1667, 0.1667, 0.3251], ["H", 0.3333, 0.5, 0.3251], ["H", 0.5, 0.8333, 0.3251], ["H", 0.5, 0.3333, 0.3251], ["H", 0.6667, 0.6667, 0.3251], ["H", 0.8333, 0.0, 0.3251], ["H", 0.6667, 0.1667, 0.3251], ["H", 0.8333, 0.5, 0.3251], ["H", 0.0, 0.8333, 0.3251], ["H", 0.0, 0.3333, 0.3251], ["Si", 0.0014, 0.5048, 0.9988], ["Si", 0.1648, 0.8353, 0.9983], ["Si", 0.9998, 0.0004, 0.0017], ["Si", 0.1692, 0.3311, 0.0004], ["Si", 0.3354, 0.6694, 0.9969], ["Si", 0.3324, 0.1645, 0.9991], ["Si", 0.4995, 0.4996, 0.9979], ["Si", 0.6715, 0.8443, 0.9988], ["Si", 0.5013, 0.0027, 0.998], ["Si", 0.6669, 0.3328, 0.9978], ["Si", 0.8321, 0.6696, 0.9984], ["Si", 0.8418, 0.1728, 0.9987], ["C", 0.1671, 0.6679, 0.0124], ["C", 0.3323, 0.9976, 0.013], ["C", 0.168, 0.165, 0.0147], ["C", 0.3326, 0.5006, 0.0126], ["C", 0.498, 0.8329, 0.0125], ["C", 0.4989, 0.331, 0.0123], ["C", 0.6632, 0.6682, 0.0123], ["C", 0.8349, 0.0034, 0.0139], ["C", 0.668, 0.1666, 0.0121], ["C", 0.8301, 0.4996, 0.0124], ["C", 0.9966, 0.8309, 0.0134], ["C", 0.0029, 0.3376, 0.0132], ["Si", 0.1679, 0.6677, 0.0516], ["Si", 0.3337, 0.0, 0.0519], ["Si", 0.1672, 0.1667, 0.0529], ["Si", 0.334, 0.5013, 0.0517], ["Si", 0.4998, 0.8336, 0.0516], ["Si", 0.5003, 0.3333, 0.0516], ["Si", 0.6665, 0.6675, 0.0516], ["Si", 0.834, 0.0012, 0.0525], ["Si", 0.6673, 0.1672, 0.0515], ["Si", 0.8331, 0.5002, 0.0516], ["Si", 0.9999, 0.8334, 0.0522], ["Si", 0.0011, 0.3349, 0.052], ["C", 0.1667, 0.5, 0.0653], ["C", 0.3333, 0.8333, 0.0653], ["C", 0.1667, 1.0, 0.0653], ["C", 0.3333, 0.3333, 0.0653], ["C", 0.5, 0.6667, 0.0653], ["C", 0.5, 0.1667, 0.0653], ["C", 0.6667, 0.5, 0.0653], ["C", 0.8333, 0.8333, 0.0653], ["C", 0.6667, 1.0, 0.0653], ["C", 0.8333, 0.3333, 0.0653], ["C", 0.0, 0.6667, 0.0653], ["C", 0.0, 0.1667, 0.0653], ["Si", 0.1667, 0.5, 0.1047], ["Si", 0.3333, 0.8333, 0.1047], ["Si", 0.1667, 1.0, 0.1047], ["Si", 0.3333, 0.3333, 0.1047], ["Si", 0.5, 0.6667, 0.1047], ["Si", 0.5, 0.1667, 0.1047], ["Si", 0.6667, 0.5, 0.1047], ["Si", 0.8333, 0.8333, 0.1047], ["Si", 0.6667, 1.0, 0.1047], ["Si", 0.8333, 0.3333, 0.1047], ["Si", 0.0, 0.6667, 0.1047], ["Si", 0.0, 0.1667, 0.1047], ["C", 0.1667, 0.6667, 0.1178], ["C", 0.3333, 0.0, 0.1178], ["C", 0.1667, 0.1667, 0.1178], ["C", 0.3333, 0.5, 0.1178], ["C", 0.5, 0.8333, 0.1178], ["C", 0.5, 0.3333, 0.1178], ["C", 0.6667, 0.6667, 0.1178], ["C", 0.8333, 0.0, 0.1178], ["C", 0.6667, 0.1667, 0.1178], ["C", 0.8333, 0.5, 0.1178], ["C", 0.0, 0.8333, 0.1178], ["C", 0.0, 0.3333, 0.1178], ["Si", 0.1667, 0.6667, 0.1571], ["Si", 0.3333, 0.0, 0.1571], ["Si", 0.1667, 0.1667, 0.1571], ["Si", 0.3333, 0.5, 0.1571], ["Si", 0.5, 0.8333, 0.1571], ["Si", 0.5, 0.3333, 0.1571], ["Si", 0.6667, 0.6667, 0.1571], ["Si", 0.8333, 0.0, 0.1571], ["Si", 0.6667, 0.1667, 0.1571], ["Si", 0.8333, 0.5, 0.1571], ["Si", 0.0, 0.8333, 0.1571], ["Si", 0.0, 0.3333, 0.1571], ["C", 1.0, 0.5, 0.1701], ["C", 0.1667, 0.8333, 0.1701], ["C", 0.0, 0.0, 0.1701], ["C", 0.1667, 0.3333, 0.1701], ["C", 0.3333, 0.6667, 0.1701], ["C", 0.3333, 0.1667, 0.1701], ["C", 0.5, 0.5, 0.1701], ["C", 0.6667, 0.8333, 0.1701], ["C", 0.5, 1.0, 0.1701], ["C", 0.6667, 0.3333, 0.1701], ["C", 0.8333, 0.6667, 0.1701], ["C", 0.8333, 0.1667, 0.1701], ["Si", 1.0, 0.5, 0.2095], ["Si", 0.1667, 0.8333, 0.2095], ["Si", 0.0, 0.0, 0.2095], ["Si", 0.1667, 0.3333, 0.2095], ["Si", 0.3333, 0.6667, 0.2095], ["Si", 0.3333, 0.1667, 0.2095], ["Si", 0.5, 0.5, 0.2095], ["Si", 0.6667, 0.8333, 0.2095], ["Si", 0.5, 1.0, 0.2095], ["Si", 0.6667, 0.3333, 0.2095], ["Si", 0.8333, 0.6667, 0.2095], ["Si", 0.8333, 0.1667, 0.2095], ["C", 0.1667, 0.6667, 0.2226], ["C", 0.3333, 0.0, 0.2226], ["C", 0.1667, 0.1667, 0.2226], ["C", 0.3333, 0.5, 0.2226], ["C", 0.5, 0.8333, 0.2226], ["C", 0.5, 0.3333, 0.2226], ["C", 0.6667, 0.6667, 0.2226], ["C", 0.8333, 0.0, 0.2226], ["C", 0.6667, 0.1667, 0.2226], ["C", 0.8333, 0.5, 0.2226], ["C", 0.0, 0.8333, 0.2226], ["C", 0.0, 0.3333, 0.2226], ["H", 0.1667, 0.6667, 0.2448], ["H", 0.3333, 0.0, 0.2448], ["H", 0.1667, 0.1667, 0.2448], ["H", 0.3333, 0.5, 0.2448], ["H", 0.5, 0.8333, 0.2448], ["H", 0.5, 0.3333, 0.2448], ["H", 0.6667, 0.6667, 0.2448], ["H", 0.8333, 0.0, 0.2448], ["H", 0.6667, 0.1667, 0.2448], ["H", 0.8333, 0.5, 0.2448], ["H", 0.0, 0.8333, 0.2448], ["H", 0.0, 0.3333, 0.2448], ["In", 0.0105, 0.6488, 0.6308], ["O", 0.4409, 0.5166, 0.7458], ["Ba", 0.9947, 0.8848, 0.7238], ["O", 0.1325, 0.1316, 0.9114], ["O", 0.1218, 0.3457, 0.7768], ["O", 0.0534, 0.7627, 0.8078], ["Ba", 0.9017, 0.3408, 0.7078], ["O", 0.3321, 0.6663, 0.9633], ["O", 0.6776, 0.3418, 0.6042], ["O", 0.4029, 0.4309, 0.6746], ["Ba", 0.2376, 0.5031, 0.6448], ["In", 0.9555, 0.4652, 0.8765], ["O", 0.9618, 0.1261, 0.7239], ["O", 0.8651, 0.1825, 0.9659], ["Ba", 0.1844, 0.2555, 0.8663], ["Ba", 0.2433, 0.7584, 0.7058], ["O", 0.8472, 0.6589, 0.6044], ["O", 0.9822, 0.3163, 0.8538], ["O", 0.5034, 0.23, 0.7641], ["In", 0.9946, 0.1459, 0.6298], ["O", 0.3015, 0.7183, 0.7669], ["Ba", 0.147, 0.4467, 0.9317], ["O", 0.6643, 0.3283, 0.9638], ["Ba", 0.7063, 0.7162, 0.6369], ["O", 0.997, 0.5115, 0.9653], ["O", 0.5029, 0.0399, 0.6029], ["Ba", 0.185, 0.979, 0.6437], ["O", 0.3664, 0.4889, 0.8916], ["In", 0.4944, 0.5914, 0.7035], ["O", 0.8789, 0.564, 0.8508], ["Ba", 0.7565, 0.0485, 0.8465], ["O", 0.1994, 0.7285, 0.6556], ["O", 0.5366, 0.3487, 0.8405], ["O", 0.9455, 0.7639, 0.6618], ["O", 0.8801, 0.3784, 0.914], ["O", 0.835, 0.8522, 0.7654], ["O", 0.7213, 0.6977, 0.7033], ["In", 0.6643, 0.1699, 0.7797], ["In", 0.3631, 0.6584, 0.8691], ["O", 0.8235, 0.6703, 0.9651], ["Ba", 0.5498, 0.7683, 0.7893], ["O", 0.8756, 0.4648, 0.658], ["O", 0.3376, 0.6689, 0.6045], ["O", 0.45, 0.0868, 0.8913], ["O", 0.3206, 0.1629, 0.6052], ["O", 0.1693, 0.6537, 0.8816], ["Ba", 0.4998, 0.3172, 0.6411], ["O", 0.6846, 0.6067, 0.8047], ["O", 0.7865, 0.0715, 0.7913], ["O", 0.1826, 0.4795, 0.7102], ["O", 0.8379, 0.1629, 0.6036], ["In", 0.2427, 0.5198, 0.751], ["In", 0.7904, 0.283, 0.6311], ["Ba", 0.3081, 0.8599, 0.929], ["In", 0.731, 0.4502, 0.8202], ["O", 0.4964, 0.0037, 0.9647], ["O", 0.3122, 0.1483, 0.9658], ["Ba", 0.3493, 0.3144, 0.7952], ["In", 0.8892, 0.8079, 0.8036], ["In", 0.0882, 0.0796, 0.9521], ["Ba", 0.0899, 0.5276, 0.8108], ["In", 0.8268, 0.5075, 0.941], ["Ba", 0.7173, 0.975, 0.6995], ["In", 0.4542, 0.1302, 0.8501], ["In", 0.9659, 0.1118, 0.7675], ["O", 0.8689, 0.8865, 0.8415], ["O", 0.2539, 0.0818, 0.8341], ["O", 0.6621, 0.8537, 0.6042], ["O", 0.9561, 0.6177, 0.7217], ["Ba", 0.4518, 0.301, 0.9247], ["O", 0.149, 0.8376, 0.9654], ["O", 0.3637, 0.6022, 0.8278], ["O", 0.4744, 0.7588, 0.6883], ["O", 0.6501, 0.382, 0.705], ["O", 0.1565, 0.321, 0.6046], ["O", 0.3155, 0.0541, 0.7025], ["Ba", 0.2353, 0.254, 0.7148], ["O", 0.4908, 0.4882, 0.9648], ["O", 0.9946, 0.4803, 0.6049], ["O", 0.1687, 0.3052, 0.9674], ["Ba", 0.4772, 0.8795, 0.6382], ["O", 0.7146, 0.5426, 0.9095], ["In", 0.8227, 0.581, 0.6874], ["Ba", 0.7111, 0.5315, 0.7524], ["Ba", 0.2799, 0.9497, 0.7854], ["O", 0.6938, 0.1403, 0.6638], ["O", 0.8117, 0.3891, 0.7881], ["Ba", 0.6014, 0.6907, 0.9316], ["O", 0.1612, 0.8241, 0.6038], ["O", 0.5063, 0.5037, 0.6066], ["O", 0.566, 0.8234, 0.8809], ["O", 0.1489, 0.0841, 0.766], ["O", 0.9944, 0.9854, 0.6046], ["O", 0.6526, 0.1089, 0.7365], ["Ba", 0.6454, 0.6159, 0.8642], ["Ba", 0.6974, 0.1072, 0.9296], ["O", 0.683, 0.8717, 0.9661], ["In", 0.5145, 0.1779, 0.7211], ["Ba", 0.0783, 0.8474, 0.8609], ["O", 0.539, 0.0608, 0.817]]}, "definitions": "The barrier for holes is the channel's valence edge less the insulator's, and that for electrons is the insulator's conduction edge less the channel's. By our own rule, the glass's valence edge passes over one filled level for every 20 anions, which in oxides usually puts it 0.2 to 0.7 eV under the highest, and with nitrogen can put it further. Its conduction edge passes over up to as many empty levels that are spread over fewer than ten atoms.", "run_times": ["r²SCAN and HSE06 on the channel's crystal (8 atoms): 8 s on 16 vCPUs (Intel Xeon).", "melt, quench and vibrations of the glass with PET-MAD, 6 runs (99 atoms): 694 to 1,998 s each on 4 vCPUs (AMD EPYC, Intel Xeon).", "r²SCAN relaxation of the glass in the DFT code, 6 runs (99 atoms): 405 to 1,136 s each on 16 vCPUs (Intel Xeon).", "levels of the glass in the DFT code, once with HSE06 and twice with dielectric-dependent PBE0, 6 runs (99 atoms): 442 to 890 s each on 16 vCPUs (Intel Xeon).", "melt and quench of the insulator on the channel with PET-MAD, 10 runs (268 atoms): 1,232 to 2,537 s each on 16 vCPUs (AMD EPYC).", "r²SCAN relaxation of the stack in the DFT code, 10 runs (364 atoms): 293 to 583 s each on 16 vCPUs (Intel Xeon)."]}